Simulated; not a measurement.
{"formula": "IrGa2Al6", "space_group": "P-62m", "property": "orbital make-up of the electronic states", "method": {"name": "r²SCAN, with Löwdin's projections of the states", "program": "our DFT code", "known_error": "In our tests on 61 crystals, our DFT code and VASP agreed within 0.05 eV on a centre and 1 point on a share nine times in ten, but another choice of orbitals often changes a share by 10 to 60% of itself, and typically moves a centre by 0.1 eV, or by 0.3 for an early metal's d and 0.7 for a metal's p."}, "notes": ["Our DFT code projects the states on free atoms' orbitals, made orthogonal by Löwdin's method, and our own script averages over energy, so counts and shares are approximate.", "A shell's centre is the mean energy of the middle 80% of its filled states, over all its element's atoms, and its marks are the means around their 10% and 90% points. Its count includes its share of the bonds, so a formally empty shell has one too.", "Energies are from the Fermi level, and states are counted down to −12 eV, or −17 for Ga 4s, Ga 4p and Al 3p. A shell may have gaps between its marks, so its centre is a mean and needn't be a level. Weight in a distant band can pull a mark far out, and the centre too.", "Densities of states are of both spins, and are converged to about 5%, except beside narrow peaks and in dips. Those at the Fermi level are averaged over about 0.1 eV, so beside a steep edge they take in its tail.", "The rest of the states lies in shells that aren't named, such as most elements' outer s, or in no orbital, as between the atoms. Most metals' empty p shells aren't projected on, so their neighbours' counts and shares take in part of that weight.", "These states are calculated without spin–orbit coupling, which would split Ir 5d."], "structure": {"cell": {"a": 6.894, "c": 3.595}, "sites": [["Ir", "1a", 0, 0, 0], ["Ga", "2d", "1/3", "2/3", 0.5], ["Al", "3f", 0.3721, 0, 0], ["Al", "3g", 0.7409, 0, 0.5]], "relaxed_in": "r²SCAN", "starting_structure": "a calculated one from the Alexandria database"}, "values": {"filled_shells": {"Ir 5d": {"electrons_per_atom": 8.2, "centre_eV": -3.71, "lower_mark_eV": -5.6, "upper_mark_eV": -1.5}, "Ga 4s": {"electrons_per_atom": 1.0, "centre_eV": -6.53, "lower_mark_eV": -10.1, "upper_mark_eV": -2.4}, "Ga 4p": {"electrons_per_atom": 2.4, "centre_eV": -3.48, "lower_mark_eV": -8.1, "upper_mark_eV": -0.7}, "Al 3p": {"electrons_per_atom": 1.9, "centre_eV": -4.37, "lower_mark_eV": -9.0, "upper_mark_eV": -0.7}}, "states_at_the_fermi_level_per_eV_per_atom": 0.26, "mean_states_per_eV_per_atom_in_ranges_from_the_fermi_level": {"−1.5 to 0 eV": 0.42, "−0.3 to 0 eV": 0.34, "0 to 0.3 eV": 0.23, "0 to 1.5 eV": 0.24}, "shares_at_the_fermi_level_percent": {"Al 3p": 45, "Ga 4p": 21, "Ir 5d": 8, "Ga 4s": 2, "the rest": 24}, "states_at_the_fermi_level_per_eV_per_atom_of_its_element": {"Ir 5d": 0.19, "Ga 4s": 0.021, "Ga 4p": 0.24, "Al 3p": 0.17}}, "ground_state": {"method": "r²SCAN", "program": "our DFT code", "energy_above_hull_meV_per_atom": 63, "magnetic_order": "none"}, "notes_on_the_results": {"notes": ["Within 1.5 eV of the Fermi level the density of states, per eV and atom and averaged over about 0.1 eV, is highest (0.55) at −1.30 eV. Within 1.5 eV of the Fermi level it is lowest (0.21) at +0.60 eV.", "The remaining notes are on the crystal's structure and ground state.", "The crystal's relaxation began in space group Amm2 with 9 atoms in the primitive cell, and ended within 0.03 Å of the higher symmetry of space group P-62m."]}, "run_times": {"this_property": ["Our DFT code, r²SCAN single point with density of states (9 atoms, 360 k-points, 2,178-point k-mesh for the density of states): 16 s on 16 vCPUs (AMD EPYC)."]}}